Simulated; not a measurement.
{"formula": "Cd3SnBr8", "space_group": "R-3m", "property": "effective masses", "method": {"name": "r²SCAN+rVV10 without spin–orbit coupling or phonons, as the bare bands' conductivity masses, averaged over each edge's carriers at 300 K", "program": "The DFT code and BoltzTraP2 26.3.1", "known_error": "In our tests against HSE06 with spin–orbit coupling, r²SCAN's mean masses were 8% off for the electrons of 12 semiconductors and 13% off for the holes of nine, which were mostly too light."}, "notes": ["A carrier's mass is the harmonic mean over directions.", "The distance to the next band is the least at one k-point, among the states within 0.1 eV of the edge.", "Spin–orbit coupling on its heavy atoms can change the masses markedly.", "Coordinates of k are in the reciprocal axes of the conventional cell.", "The remaining notes are on the crystal's structure and ground state.", "The gap of a halide in r²SCAN+rVV10 is typically 25 to 35% too narrow, by our tests."], "structure": {"cell": {"a": 8.138, "c": 18.921}, "sites": [["Cd", "9d", 0.5, 0, 0.5], ["Sn", "3b", 0, 0, 0.5], ["Br", "6c", 0, 0, 0.2486], ["Br", "18h", 0.1572, 0.8428, 0.0822]], "relaxed_in": "r²SCAN+rVV10", "starting_structure": "a calculated one from the Alexandria database"}, "values": {"electron_mass_mₑ": 0.35, "electron_masses_by_direction_mₑ": {"in the ab plane": 0.34, "along c": 0.38}, "electron_density_of_states_mass_mₑ": 0.35, "effective_density_of_conduction_states_at_300_K_per_cm3": 5.1e+18, "conduction_bottom_at": "Γ", "distance_to_the_next_conduction_band_eV": 0.5, "hole_mass_mₑ": 1.7, "hole_masses_by_direction_mₑ": {"in the ab plane": 1.4, "along c": 2.9}, "hole_density_of_states_mass_mₑ": 6.6, "effective_density_of_valence_states_at_300_K_per_cm3": 4.2e+20, "valence_top_at": "near k = (0.27, 0.46, 0.5)", "distance_to_the_next_valence_band_eV": 1.23}, "ground_state": {"method": "r²SCAN+rVV10", "program": "dft", "energy_above_hull_meV_per_atom": 26, "magnetic_order": "none"}, "notes_on_the_results": {"notes": ["The valence band comes within 0.02 eV of its top at a point near k = (0.2, 0.4, 1) too.", "The remaining notes are on the crystal's structure and ground state.", "The crystal's relaxation began in space group C2/m with 12 atoms in the primitive cell, and ended within 0.03 Å of the higher symmetry of space group R-3m."]}, "run_times": {"this_property": ["r²SCAN+rVV10 single point with band energies, 2 runs (12 atoms, 3×3×3 k-mesh): 4 s (bands at 1 k-point) and 7 s (bands at 26 k-points) on 4 vCPUs (AMD EPYC).", "r²SCAN+rVV10 single point with band energies, 4 runs (12 atoms, 3×3×3 k-mesh): from 8 s (bands at 165 k-points) to 25 s (bands at 320 k-points) on 16 vCPUs, summing to 66 s.", "BoltzTraP2, band interpolation and Boltzmann transport (12 atoms, 2 bands, 415 irreducible k-points): 3 s on 4 vCPUs (AMD EPYC).", "Together these used 19 vCPU-minutes."]}}